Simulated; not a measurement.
{"formula": "Ba4Pt2Bi5", "space_group": "P2/m", "property": "relaxed structure and formation energy", "method": {"name": "r²SCAN+rVV10", "program": "our DFT code"}, "notes": ["A learned potential took the relaxation's first steps, and DFT finished it. No distortion of lower symmetry was looked for, except any that an order of spins or orbitals brings, so the crystal may be unstable against one.", "The values with spin–orbit coupling rest on a further run, with no atom moved. All the others leave it out. In our tests on six compounds, our DFT code and VASP differed by 0.01 eV per atom on average in the coupling's effect on the formation energy.", "The hull is built from a list of measured and predicted phases of these elements, in the same method. Most of those were relaxed by a learned potential and then loosely by DFT, which in a few left the potential's cell as it was.", "In our tests the cohesive energies of 22 transition metals missed by 0.4 eV per atom on average, and a compound carries its elements' errors in proportion.", "Without spin–orbit coupling, which lowers free atoms of Tl, Pb, Bi and Po, the cohesive energy is too high.", "The states at the Fermi level are averaged over about 0.1 eV.", "A label such as Ba1 counts that element's sites, in the structure's order.", "The formation energy is relative to bcc Ba, fcc Pt and rhombohedral Bi.", "Our list of phases has no other structure of this formula, so none was compared."], "structure": {"cell": {"a": 8.013, "b": 4.965, "c": 9.451, "beta": 90.48}, "sites": [["Ba", "2m", 0.2632, 0, 0.4013], ["Ba", "2m", 0.279, 0, 0.8655], ["Pt", "2n", 0.4157, 0.5, 0.6187], ["Bi", "1b", 0, 0.5, 0], ["Bi", "2n", 0.0786, 0.5, 0.6559], ["Bi", "2n", 0.3891, 0.5, 0.137]], "relaxed_in": "r²SCAN+rVV10", "before_relaxation": {"source": "a calculated one from the Alexandria database", "space_group": "P2/m", "cell": {"a": 8.182, "b": 5.06, "c": 9.485, "beta": 91.33}, "sites": [["Ba", "2m", 0.262, 0, 0.4008], ["Ba", "2m", 0.2775, 0, 0.8682], ["Pt", "2n", 0.4101, 0.5, 0.6142], ["Bi", "1b", 0, 0.5, 0], ["Bi", "2n", 0.0772, 0.5, 0.6566], ["Bi", "2n", 0.3937, 0.5, 0.14]]}}, "values": {"formation_energy_eV_per_atom": -0.874, "energy_above_hull_meV_per_atom": 44, "cohesive_energy_eV_per_atom": 3.95, "band_gap_eV": 0.0, "states_at_fermi_level_per_eV_per_atom": 0.35, "unenhanced_sommerfeld_coefficient_mJ_per_K2_per_mol_of_atoms": 0.84, "density_g_per_cm3": 8.76, "volume_Å3_per_atom": 34.18, "magnetic_order": "none", "formation_energy_with_spin_orbit_eV_per_atom": -0.86, "band_gap_with_spin_orbit_eV": 0.0, "states_at_fermi_level_with_spin_orbit_per_eV_per_atom": 0.37, "dimensions_of_bonding": 3, "is_polar": false, "nearest_neighbours_Å": {"Pt–Pt": 2.63, "Pt–Bi": 2.73, "Bi–Bi": 3.15, "Ba–Pt": 3.44, "Ba–Bi": 3.55}, "neighbours": {"Ba1": "4 Pt (2 at 3.44 and 2 at 3.58 Å) and 6 Bi (2 at 3.67, 2 at 3.73 and 2 at 3.77 Å)", "Ba2": "8 Bi at 3.55 to 3.67 Å and 2 Pt at 3.58 Å", "Pt": "1 Pt at 2.63 Å, 2 Bi at 2.73 and 2.78 Å and 6 Ba (2 at 3.44 and 4 at 3.58 Å)", "Bi1": "4 Bi (2 at 3.32 and 2 at 3.37 Å) and 4 Ba at 3.58 Å", "Bi2": "1 Pt at 2.73 Å, 2 Bi at 3.19 and 3.32 Å and 6 Ba (2 at 3.55, 2 at 3.73 and 2 at 3.77 Å)", "Bi3": "1 Pt at 2.78 Å, 2 Bi at 3.15 and 3.37 Å and 6 Ba (2 at 3.64 and 4 at 3.67 Å)"}, "lowest_mixture_of_other_formulas": [{"formula": "Ba11Bi10", "space_group": "Immm", "share_of_atoms": 0.477, "formation_energy_eV_per_atom": -1.142, "structure_is_by_analogy": true}, {"formula": "BaPt2Bi2", "space_group": "P2_1/m", "share_of_atoms": 0.341, "formation_energy_eV_per_atom": -0.691, "structure_is_by_analogy": true}, {"formula": "BaPtBi2", "space_group": "Cmcm", "share_of_atoms": 0.182, "formation_energy_eV_per_atom": -0.758, "structure_is_by_analogy": true}], "energy_above_that_mixture_meV_per_atom": 44}, "notes_on_the_results": {"notes": ["The relaxed crystal is itself among the listed phases, one from Alexandria.", "No lower state came from starting with parallel or opposed spins."], "on_the_method": {"known_error": "On compounds with a large volume per atom in our tests, it missed measured formation enthalpies by 0.06 eV per atom and volumes by 1.7% on average. Its competing phases and elements may have used any of our builds. Put on one zero, their energies agreed within 0.13 meV per atom in nine of ten, but about one magnetic run in fifty ended in another state."}}, "run_times": {"relaxation_and_ground_state": ["The learned potential PET-MAD, first guess at the structure, which DFT may not use (11 atoms): 12 s on 4 vCPUs (AMD EPYC).", "Our DFT code, r²SCAN+rVV10 single point (11 atoms, 24 k-points, spin-polarised): 20 s on 4 vCPUs (AMD EPYC).", "Our DFT code, r²SCAN+rVV10 single point, 10 runs: from 7 s (11 atoms, 90 k-points, light settings) to 22 s (22 atoms, 48 k-points, spin-polarised, light settings) on 16 vCPUs (AMD EPYC), summing to 2.2 min.", "Our DFT code, r²SCAN+rVV10 relaxation (11 atoms, 96 k-points, 6 steps): 17 s on 16 vCPUs (AMD EPYC).", "Our DFT code, r²SCAN+rVV10 single point with band energies (11 atoms, 120 k-points, bands at 191 k-points): 25 s on 16 vCPUs (AMD EPYC).", "Our DFT code, r²SCAN+rVV10 single point with density of states (11 atoms, 54 k-points, 432-point k-mesh for the density of states): 15 s on 16 vCPUs (AMD EPYC).", "Our DFT code, r²SCAN+rVV10+SOC single point with density of states (11 atoms, 54 k-points, 432-point k-mesh for the density of states): 50 s on 16 vCPUs (AMD EPYC).", "Together these used 66 vCPU-minutes."]}}